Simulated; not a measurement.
{"formula": "Fr2PuF6", "space_group": "P-3m1", "property": "magnetic ground state among collinear orders", "method": {"name": "r²SCAN+U (U = 1 eV on Pu)", "program": "dft", "known_error": "Our tests don't give its error for the magnetic order of a compound of Np or Pu, and it can choose the wrong order, or give one to a crystal that really has none."}, "notes": ["The moments are spins alone, and a site's is that within a sphere whose radius is about 0.4 of its atom's shortest bond.", "The values with spin–orbit coupling rest on a further run, with no atom moved and the spins started along c. All the others leave it out. A small change in an actinide's spin doesn't show that the coupling matters little.", "Nearly all the compounds of Fr from which the hull is built are copies of like elements' compounds, so a missing competing phase is likelier than usual.", "The moments on plutonium are the spins alone, without the orbital moment, which opposes the spin and is usually as large or larger. The real moments on plutonium, and their order, may be quite different, or they may vanish.", "With spin–orbit coupling a gap in r²SCAN+U is usually too narrow, so it needn't be nearer the real one than the gap without."], "caution": "Some of these results are doubtful; see the notes after them.", "values": {"magnetic_order": "ferromagnetic", "kind_of_order_is_decided_in_this_method": false, "net_moment_μB_per_formula_unit": 4.0, "magnetisation_T": 0.24, "site_moments_μB": {"Pu": 3.51}, "with_spin_orbit": {"sizes_of_spin_moments_μB": {"Pu": 3.36}, "net_spin_moment_μB_per_formula_unit": 3.86}, "without_it_on_the_same_k_points": {"sizes_of_spin_moments_μB": {"Pu": 3.51}, "net_spin_moment_μB_per_formula_unit": 4.0}}, "structure": {"cell": {"a": 6.734, "c": 5.012}, "sites": [["Fr", "2d", "1/3", "2/3", 0.2971], ["Pu", "1a", 0, 0, 0], ["F", "6i", 0.1573, 0.8427, 0.7714]], "relaxed_in": "r²SCAN+U (U = 1 eV on Pu)", "starting_structure": "a guess, made by putting other elements into another crystal's structure, with its cell estimated from like compounds, by learned potentials and a fit to DFT's volumes"}, "ground_state": {"method": "r²SCAN+U", "program": "dft", "energy_above_hull_meV_per_atom": 0}, "notes_on_the_results": {"notes": ["The lowest orders that were compared lie within 1 meV per magnetic atom of each other, so in this method the crystal would order only below about 10 K, if at all, unless other pairs of spins couple more strongly.", "The magnetic order is undecided, since the lowest states are too close to rank with confidence. One of them has opposed spins and no net moment, and the values are for another.", "This is the lowest state found from six collinear starts. With the full k-points, and relaxed only where that promised a gain, the best other state, in which the share of Pu–Pu pairs that are opposed is none at 5.01 Å, all at 6.71 Å and half at 6.75 Å, lies within 0.1 meV per Pu of it.", "An order of the f orbitals strains the crystal by up to 0.4% and shifts atoms by up to 0.05 Å, which is averaged out in the structure that is given.", "The electrons with a U may settle in several states, and this is the lowest that a search found in this cell. The orbitals with a U have less symmetry than the starting structure, and the atoms were free to follow. A run that starts from free atoms' orbitals, with high parallel spins, ends instead in another insulating state. Before DFT's relaxation, which may have begun from a structure that a learned potential had relaxed, that lies 18 meV per atom above the lowest state that a search of the orbitals finds."]}}